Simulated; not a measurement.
{"formula": "Ca2Mn2O5", "space_group": "Cm", "property": "magnetic ground state among collinear orders", "method": {"name": "r²SCAN+U (U = 1.7 eV on Mn)", "program": "dft", "known_error": "On oxides and halides with a U in our tests, it told rightly whether a magnet has a net moment or is an antiferromagnet in 158 of 184, missed measured ordered moments by 0.3 μB on average, and gave an order to 10 of 11 that really have none. Its competing phases and elements may have used any of our builds. Put on one zero, their energies agreed within 0.13 meV per atom in nine of ten, but about one magnetic run in fifty ended in another state."}, "notes": ["The moments are spins alone, and a site's is that within a sphere whose radius is about 0.4 of its atom's shortest bond.", "A label such as Mn3 counts that element's sites, in the structure's order.", "The polarisation is averaged over about 0.1 eV."], "caution": "Some of these results are doubtful; see the notes after them.", "values": {"magnetic_order": "ferromagnetic", "kind_of_order_is_decided_in_this_method": false, "net_moment_μB_per_formula_unit": 8.0, "magnetisation_T": 0.84, "site_moments_μB": {"Mn3": 3.14, "Mn1": 3.87, "Mn2": 3.28, "O2": 0.06, "O1": 0.08}, "spin_polarisation_at_fermi_level_percent": 100, "whole_band_gap_of_the_insulating_spin_eV": 3.41, "list_of_orders": [{"order": "parallel spins", "energy_meV_per_magnetic_atom": 0}, {"order": "spins opposed in all of the Mn1–Mn2 pairs at 3.31 Å, all at 3.47 Å, none of the Mn1–Mn3 pairs at 3.76 Å, all of the Mn2–Mn3 pairs at 3.78 Å and none of the Mn3–Mn3 pairs at 3.83 Å", "energy_meV_per_magnetic_atom": 18.2}, {"order": "spins opposed in all of the Mn1–Mn2 pairs at 3.31 Å, all at 3.47 Å, all of the Mn1–Mn3 pairs at 3.76 Å, none of the Mn2–Mn3 pairs at 3.78 Å and none of the Mn3–Mn3 pairs at 3.83 Å", "energy_meV_per_magnetic_atom": 19.7}, {"order": "spins opposed in all of the Mn1–Mn2 pairs at 3.31 Å, all at 3.47 Å, all of the Mn1–Mn3 pairs at 3.76 Å, all of the Mn2–Mn3 pairs at 3.78 Å and all of the Mn3–Mn3 pairs at 3.83 Å", "energy_meV_per_magnetic_atom": 169}]}, "structure": {"cell": {"a": 7.663, "b": 14.961, "c": 5.373, "beta": 134.1}, "sites": [["Ca", "4b", 0, 0.1417, 0], ["Ca", "4b", 0.0439, 0.3561, 0.0314], ["Mn", "2a", 0.0894, 0, 0.6181], ["Mn", "2a", 0.4643, 0, 0.5086], ["Mn", "4b", 0.0174, 0.2489, 0.5043], ["O", "2a", 0.1401, 0, 0.0478], ["O", "2a", 0.4435, 0, 0.85], ["O", "4b", 0.0703, 0.3826, 0.5652], ["O", "4b", 0.2654, 0.2338, 0.004], ["O", "4b", 0.2704, 0.2421, 0.5096], ["O", "4b", 0.4633, 0.379, 0.4203]], "relaxed_in": "r²SCAN+U (U = 1.7 eV on Mn)", "starting_structure": "a calculated one from the Materials Project"}, "ground_state": {"method": "r²SCAN+U", "program": "dft", "energy_above_hull_meV_per_atom": 70}, "notes_on_the_results": {"notes": ["By their coarse meshes of k-points, the list's energies can be several meV off.", "The crystal's relaxation began in space group P1 with 18 atoms in the primitive cell, and ended within 0.03 Å of the higher symmetry of space group Cm.", "Another structure of this formula, one from the Materials Project in space group Pbam, lies 37 meV per atom below the crystal.", "The pairs that O bridges at over 140° are Mn–O–Mn at 3.75 to 3.86 Å (146 to 173°).", "This is the lowest state found from 25 collinear starts. The list's distances and energies, per Mn, are from rougher runs with fewer k-points, on the structure relaxed from parallel spins. With the two compared states relaxed and with the full k-points, the best other state (spins opposed in all of the Mn1–Mn2 pairs at 3.31 Å, all at 3.47 Å, all of Mn1–Mn3 at 3.76 Å, none of Mn2–Mn3 at 3.78 Å and none of Mn3–Mn3 at 3.83 Å) lies 8.8 meV per Mn higher. The list leaves out further states, from +21 up.", "The electrons with a U may settle in several states, and this is the lowest that a search found in this cell.", "It is a half-metal, with its gap in the minority spin.", "The crystal comes out as a metal with its U, which suits insulators: a U favours moments, and an order of charges or orbitals that would open a gap can be missed."]}}